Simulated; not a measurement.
{"formula": "TlTaS3", "space_group": "Pnma", "property": "relaxed structure and ground state", "method": {"name": "vdW-DF2", "program": "VASP 6.6.1", "in_general": "The crystal is relaxed with density functional theory in VASP, a plane-wave PAW code, using vdW-DF2, a nonlocal van der Waals functional, with spin. DFT starts from a learned potential's guess (PET-MAD or PET-OMat) where that lies near the starting structure, and from the starting structure too where the guess goes far. A few collinear magnetic orders are tried wherever a moment survives, and the relaxation keeps the starting symmetry unless such an order lowers it. All this is at 0 K, for perfectly ordered crystals, without zero-point energy, spin–orbit coupling or a Hubbard U. VASP gives the energies, forces and stresses, and our own optimiser moves the atoms and the cell, with the stress corrected for the finite cutoff.", "caveats": ["Spin–orbit coupling, which is left out, may narrow or close this gap. In our tests on 202 insulators with thallium, pooled over methods from PBE and r²SCAN to hybrids and G₀W₀, it took 0.15 eV off the gap in the median, and up to 1.0."]}, "values": {"volume_Å3_per_atom": 26.27, "density_g_per_cm3": 6.09, "formation_energy_eV_per_atom": -0.974, "band_gap_eV": 0.87, "least_direct_gap_eV": 0.87, "magnetic_order": "none"}, "structure": {"cell": {"a": 9.669, "b": 3.624, "c": 14.995}, "sites": [["Tl", "4c", 0.0366, 0.25, 0.1682], ["Ta", "4c", 0.3381, 0.25, 0.9271], ["S", "4c", 0.2414, 0.25, 0.7889], ["S", "4c", 0.3034, 0.25, 0.4987], ["S", "4c", 0.4839, 0.25, 0.0986]], "relaxed_in": "vdW-DF2", "starting_structure": "a measured one from the Crystallography Open Database", "before_relaxation": {"space_group": "Pnma", "cell": {"a": 9.228, "b": 3.503, "c": 14.209}, "sites": [["Tl", "4c", 0.0272, 0.25, 0.1708], ["Ta", "4c", 0.3393, 0.25, 0.9306], ["S", "4c", 0.2454, 0.25, 0.7854], ["S", "4c", 0.3105, 0.25, 0.5015], ["S", "4c", 0.4758, 0.25, 0.1]]}}, "measured": ["Measured at an unlisted temperature: a = 9.228 Å, b = 3.503 Å and c = 14.209 Å (Teske et al., Zeitschrift für anorganische und allgemeine Chemie 628, 1511, 2002; COD 1535386). The relaxed volume is 14.4% larger. In the measured cell, the relaxed fractional coordinates put every atom within 0.10 Å of its measured place."], "notes_on_the_results": {"notes": ["Relaxed TlTaS₃: space group Pnma, 20 atoms in the primitive cell, 26.27 Å³ per atom, 6.09 g/cm³", "Neighbours: Tl has 8 S at 3.30 to 3.53 Å and 2 Tl at 3.62 Å. Ta has 6 S (5 at 2.27 to 2.53 and 1 at 2.93 Å) [TaS₆ octahedron, uneven bonds, angles 79 to 100°]. S1 has 1 Ta at 2.27 Å and 4 Tl (2 at 3.30 and 2 at 3.34 Å). S2 has 2 Ta at 2.51 Å (92° apart) and 3 Tl (1 at 3.37 and 2 at 3.48 Å). S3 has 3 Ta (2 at 2.53 and 1 at 2.93 Å, the nearest two 92° apart) and 1 Tl at 3.53 Å. The shortest Ta–Ta distance is 3.62 Å.", "Formation energy: −0.974 eV per atom, from hcp Tl (space group P6_3/mmc), bcc Ta (space group Im-3m) and orthorhombic S₈ (space group Fddd).", "Magnetism: no moments survive from a start with parallel spins.", "Band gap (vdW-DF2): 0.87 eV, direct, at a point near k = (0.16, 0, 0). Spin–orbit coupling, which is left out, may narrow or close this gap. In our tests on 202 insulators with thallium, pooled over methods from PBE and r²SCAN to hybrids and G₀W₀, it took 0.15 eV off the gap in the median, and up to 1.0. Here k is in the reciprocal axes of the conventional cell."]}, "run_times": {"this_calculation": ["VASP, vdW-DF2 single point, 2 runs (20 atoms): 1.7 min (10 k-points, spin-polarised, light settings) and 2.9 min (48 k-points) on 32 vCPUs (AMD EPYC).", "The learned potential PET-OMat, finite-difference Hessian to precondition DFT's relaxation, 2 runs (20 atoms): 9 to 11 s each on 4 vCPUs (AMD EPYC).", "VASP, vdW-DF2 relaxation, 2 runs (20 atoms): 9.4 min (48 k-points, 3 steps) and 9.6 min (20 k-points, 7 steps) on 32 vCPUs (AMD EPYC).", "VASP, vdW-DF2 single point with band energies (20 atoms, 48 k-points, bands at 161 k-points): 8.5 min on 32 vCPUs (AMD EPYC).", "Together these used 17 vCPU-hours."]}}